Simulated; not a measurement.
{"material": "amorphous SiO₂/largely crystalline HfO₂ with an oxide layer of 75% Ge and 25% Dy", "family": "dipole layers between amorphous silica and largely crystalline hafnia", "design": {"dopant": "Dy", "codopant": "Ge", "share": 75}, "added_cations_1e14_per_cm2": {"Dy": 1.81, "Ge": 5.44}, "method": "Learned potentials made this structure. NEP89 quenched the two films, and PET-MAD relaxed them, and then, with every mass set to 25 u, melted the middle of the stack at 5000 K, held it at 3200 K for 4.5 ps, cooled it to 1400 K in 9 ps and then to 100 K, and relaxed it. r²SCAN in our DFT code at 500 eV (PAW, Γ point, dipole correction) then relaxed it for up to 12 steps, towards 0.12 eV/Å. Atoms tagged 0 stayed where the potentials put them, and those tagged 2 moved as one body. The undoped stacks' and crystalline oxides' values were calculated beforehand in our DFT code, with the same PAW files. A threshold shift is the vacuum step of a blank, which is the same stack with a layer of HfO₂, less this stack's. The learned potential is poor for open 4f shells, so it melted Y in place of Dy, and only the DFT relaxation tells the two apart. There Dy is trivalent, with its 4f electrons held in the core, so their levels are left out of the gap.", "check_against_measurements": "This method missed its check: for six elements, differences between mean shifts were 0.32 V off, where 0.25 was allowed and predicting no change gives 0.44. That supports a large change's direction, and not its size. The other quantities are unchecked. Measured with Dy alone, in other stacks: about −0.25 V from a 1 nm cap, of which an unknown share reached the interface (Van Elshocht et al., Journal of Vacuum Science and Technology B 27, 209, 2009). No measured shift was compared for Ge.", "limits": "There is no silicon channel, gate metal or fixed charge, and the layer was put at the interface by hand. The potentials have no explicit long-range electrostatics. PET-MAD's energies favour large dipoles more than r²SCAN's do, so it probably exaggerates differences between layers. The slab's free faces can set its gap. The melt's height is fixed by an assumed volume for each oxide, which the added thickness mostly repeats.", "note": "This is one small glass. Its step scatters from glass to glass by 0.6 to 1.2 V, depending on the layer, so only the mean of many is a prediction. A state's shares are as our DFT code divides it among the atoms, and another division would give other shares.", "caution": "Some of these results are doubtful; see the notes after them.", "zero_of_the_shifts": "The blank only adds HfO₂ to HfO₂, which should shift nothing, yet its vacuum step lies 0.26 ± 0.05 V from that of the stack with no layer, for an unknown cause. So the zero of these shifts is unsure by about that much, and those from the blank were mostly more negative than the measured ones. This layer's mean shift is negative from the blank and positive from the stack with no layer, so the calculation doesn't show which way it moves a threshold.", "threshold_shift_of_all_cells_V": {"mean": -0.14, "standard_error": 0.072, "cells": 127, "mean_from_the_stack_with_no_layer": 0.128}, "r2SCAN": {"vacuum_step_hafnia_less_silica_eV": -1.071, "slab_gap_eV": 4.235, "highest_filled_state_shares": {"O": 0.96, "Si": 0.0, "Hf": 0.04, "Dy": 0.0, "Ge": 0.0}, "lowest_empty_state_shares": {"O": 0.61, "Si": 0.03, "Hf": 0.17, "Dy": 0.05, "Ge": 0.14}, "threshold_shift_V": -0.294, "largest_force_left_eV_per_angstrom": 0.116, "dopants": {"Dy": {"effective_coordination_number": 4.83, "oxygen_bond_angstrom": 2.227, "share_of_its_oxygens_on_Si": 0.18, "share_of_its_oxygens_on_Hf": 0.82}, "Ge": {"effective_coordination_number": 4.07, "oxygen_bond_angstrom": 1.764, "share_of_its_oxygens_on_Si": 0.21, "share_of_its_oxygens_on_Hf": 0.71}}, "Si_O_Si_bridges": 44, "oxygens_on_one_Si": 8, "O_O_bonds": 0}, "structure_from_the_learned_potentials": {"cell_angstrom": [10.5, 10.5, 29.0], "elements": "O O O O O Si Si O Si Si Si Si O O O O O O Si O O O Si O Si Si O Si Si O O O O O O Si O O O O Si O O O O Si Si Si O O O Si Si Si O O O O O O O Si O O O Si O O Si Si O O Hf O O O Hf Hf O O O O Hf O O Hf O O Hf O Hf O O O Hf O O O O O Hf Hf O O O O O O O Hf O O O O O O O Hf Hf Hf Hf O O O O O Hf O O Hf Hf O O Hf Hf O O Hf Hf O Hf Hf O O Dy O O Ge O O Dy Ge O O O O Ge O Ge O Ge O O O O Ge O", "tags": "00011101110100101100001110110011101000110001010010101100001001111000111112211211212111211122221112222112222221121112112221112222221211211211122111111111111111111111111", "positions_angstrom": [[0.65, 7.372, 8.513], [7.923, 1.244, 8.741], [8.606, 9.774, 5.728], [0.745, 4.422, 14.662], [3.206, 9.96, 10.367], [8.025, 6.641, 9.84], [7.054, 9.508, 6.171], [6.853, 6.584, 10.962], [8.193, 2.81, 9.101], [5.539, 5.769, 11.453], [3.577, 5.791, 7.103], [5.482, 9.584, 13.734], [9.646, 9.429, 8.036], [1.666, 3.479, 5.176], [8.914, 7.985, 10.032], [0.365, 2.667, 7.274], [0.435, 4.441, 11.875], [4.512, 6.772, 12.229], [6.63, 6.561, 6.906], [2.725, 1.775, 6.798], [2.504, 6.864, 6.504], [7.392, 6.573, 8.351], [2.617, 2.43, 11.597], [1.503, 1.277, 11.218], [7.023, 3.322, 11.793], [6.426, 0.661, 8.479], [5.645, 0.381, 9.847], [9.566, 4.245, 11.039], [10.016, 9.482, 6.468], [9.395, 3.806, 5.404], [9.57, 2.97, 9.998], [9.124, 5.476, 10.092], [5.019, 9.87, 12.225], [0.58, 0.2, 6.285], [7.068, 1.858, 12.419], [1.262, 1.297, 7.288], [8.175, 3.65, 7.717], [7.003, 2.709, 5.477], [7.006, 3.299, 10.13], [4.728, 5.212, 10.184], [0.353, 3.848, 6.128], [1.536, 0.612, 8.716], [5.041, 6.431, 7.195], [4.069, 1.724, 11.426], [3.737, 4.37, 6.358], [2.887, 6.899, 12.259], [5.783, 1.675, 5.787], [3.136, 2.977, 5.792], [8.463, 4.008, 12.19], [4.432, 2.27, 5.06], [4.836, 0.204, 14.773], [7.929, 3.869, 6.13], [3.122, 5.121, 10.054], [1.701, 0.034, 10.19], [6.676, 9.743, 7.744], [6.801, 7.912, 6.001], [5.627, 1.62, 7.421], [6.175, 0.134, 5.345], [2.366, 5.74, 13.281], [0.434, 5.36, 6.744], [0.163, 8.031, 6.051], [10.222, 8.514, 9.237], [0.555, 9.387, 10.343], [6.131, 5.154, 15.527], [2.055, 8.254, 12.682], [0.928, 6.899, 6.957], [2.892, 5.455, 8.535], [7.207, 5.324, 6.02], [4.51, 0.237, 10.975], [0.814, 5.246, 13.231], [2.6, 3.669, 10.538], [2.395, 6.366, 10.813], [1.414, 5.935, 16.468], [1.49, 0.174, 21.928], [10.234, 8.28, 23.938], [6.793, 6.124, 20.37], [8.291, 9.17, 15.465], [3.237, 1.591, 22.411], [2.835, 9.526, 19.266], [9.074, 4.25, 19.317], [6.739, 0.221, 23.882], [1.509, 7.296, 18.101], [10.235, 6.84, 22.414], [4.029, 3.444, 16.118], [1.317, 1.612, 18.355], [10.093, 7.789, 18.493], [4.986, 7.954, 22.124], [5.272, 9.013, 19.227], [1.466, 0.301, 19.846], [7.131, 7.525, 16.08], [4.987, 9.427, 23.513], [8.498, 5.426, 21.928], [3.236, 0.222, 23.884], [8.483, 7.952, 22.126], [6.844, 8.282, 18.164], [6.706, 10.026, 16.881], [1.253, 4.134, 17.646], [6.733, 8.28, 23.94], [4.986, 2.705, 22.121], [6.738, 5.47, 23.883], [4.987, 4.177, 23.511], [2.852, 2.744, 17.559], [10.423, 9.566, 19.496], [10.239, 5.471, 23.888], [3.237, 5.472, 23.886], [3.237, 8.282, 23.938], [8.498, 0.174, 21.928], [1.489, 5.424, 21.929], [10.239, 0.22, 23.886], [3.485, 7.818, 18.45], [8.64, 0.704, 15.322], [8.487, 2.703, 22.126], [3.61, 6.629, 20.061], [10.175, 1.603, 20.273], [9.157, 3.338, 16.608], [1.486, 7.952, 22.127], [8.216, 6.685, 18.456], [5.089, 6.933, 15.805], [3.235, 6.842, 22.413], [6.734, 6.841, 22.414], [1.487, 9.427, 23.513], [8.748, 1.384, 18.095], [7.113, 9.648, 13.799], [4.374, 0.997, 17.729], [4.991, 0.178, 21.928], [10.238, 3.03, 23.935], [8.487, 9.426, 23.513], [6.735, 3.031, 23.937], [1.489, 2.703, 22.124], [1.489, 4.176, 23.513], [8.57, 0.257, 19.83], [3.239, 3.03, 23.937], [7.892, 8.966, 19.651], [5.027, 5.277, 19.591], [6.736, 1.593, 22.412], [9.957, 6.73, 20.267], [10.375, 1.918, 13.594], [8.49, 4.176, 23.512], [4.85, 0.347, 19.768], [6.692, 1.128, 20.174], [10.225, 2.933, 18.419], [10.238, 1.589, 22.411], [4.988, 5.427, 21.927], [1.82, 2.033, 15.854], [8.118, 5.386, 16.723], [3.893, 3.82, 18.922], [5.399, 6.749, 18.057], [5.002, 10.409, 16.483], [2.436, 2.884, 13.125], [10.014, 6.363, 16.794], [8.764, 0.732, 13.076], [0.666, 8.017, 13.82], [6.416, 4.314, 18.046], [5.027, 8.126, 14.263], [6.526, 2.294, 16.102], [1.416, 7.587, 15.292], [8.16, 1.868, 16.502], [3.232, 1.39, 20.33], [5.639, 3.769, 16.555], [5.931, 4.43, 12.299], [8.497, 5.717, 20.055], [9.066, 8.969, 17.233], [3.397, 6.299, 16.66], [9.825, 9.147, 14.004], [10.33, 6.539, 13.273], [1.221, 2.622, 14.387], [4.349, 8.774, 16.748]]}, "structure_after_r2SCAN": {"cell_angstrom": [10.5, 10.5, 29.0], "elements": "O O O O O Si Si O Si Si Si Si O O O O O O Si O O O Si O Si Si O Si Si O O O O O O Si O O O O Si O O O O Si Si Si O O O Si Si Si O O O O O O O Si O O O Si O O Si Si O O Hf O O O Hf Hf O O O O Hf O O Hf O O Hf O Hf O O O Hf O O O O O Hf Hf O O O O O O O Hf O O O O O O O Hf Hf Hf Hf O O O O O Hf O O Hf Hf O O Hf Hf O O Hf Hf O Hf Hf O O Dy O O Ge O O Dy Ge O O O O Ge O Ge O Ge O O O O Ge O", "tags": "00011101110100101100001110110011101000110001010010101100001001111000111112211211212111211122221112222112222221121112112221112222221211211211122111111111111111111111111", "positions_angstrom": [[0.65, 7.372, 8.513], [7.923, 1.244, 8.741], [8.606, 9.774, 5.728], [0.811, 4.453, 14.674], [3.229, 9.977, 10.411], [8.053, 6.647, 9.83], [7.054, 9.508, 6.171], [6.899, 6.582, 10.964], [8.194, 2.813, 9.107], [5.576, 5.784, 11.449], [3.577, 5.791, 7.103], [5.571, 9.588, 13.776], [9.646, 9.429, 8.036], [1.666, 3.479, 5.176], [8.93, 7.995, 10.029], [0.365, 2.667, 7.274], [0.454, 4.455, 11.88], [4.566, 6.806, 12.218], [6.63, 6.561, 6.906], [2.725, 1.775, 6.798], [2.504, 6.864, 6.504], [7.392, 6.573, 8.351], [2.653, 2.444, 11.618], [1.531, 1.304, 11.215], [7.051, 3.343, 11.812], [6.426, 0.661, 8.479], [5.651, 0.381, 9.851], [9.59, 4.268, 11.032], [10.016, 9.482, 6.468], [9.395, 3.806, 5.404], [9.571, 2.983, 10.0], [9.16, 5.487, 10.06], [5.093, 9.897, 12.268], [0.58, 0.2, 6.285], [7.132, 1.894, 12.464], [1.262, 1.297, 7.288], [8.175, 3.65, 7.717], [7.003, 2.709, 5.477], [7.015, 3.293, 10.147], [4.767, 5.235, 10.173], [0.353, 3.848, 6.128], [1.536, 0.612, 8.716], [5.041, 6.431, 7.195], [4.103, 1.731, 11.458], [3.737, 4.37, 6.358], [2.941, 6.92, 12.254], [5.783, 1.675, 5.787], [3.136, 2.977, 5.792], [8.476, 4.071, 12.179], [4.432, 2.27, 5.06], [4.94, 0.198, 14.834], [7.929, 3.869, 6.13], [3.16, 5.142, 10.057], [1.726, 0.05, 10.197], [6.676, 9.743, 7.744], [6.801, 7.912, 6.001], [5.627, 1.62, 7.421], [6.175, 0.134, 5.345], [2.427, 5.733, 13.244], [0.434, 5.36, 6.744], [0.163, 8.031, 6.051], [10.239, 8.524, 9.239], [0.585, 9.394, 10.338], [6.214, 5.148, 15.608], [2.133, 8.272, 12.719], [0.928, 6.899, 6.957], [2.892, 5.455, 8.535], [7.207, 5.324, 6.02], [4.546, 0.244, 11.014], [0.869, 5.258, 13.232], [2.649, 3.695, 10.571], [2.449, 6.408, 10.8], [1.495, 5.947, 16.559], [1.571, 0.139, 22.009], [10.316, 8.244, 24.019], [6.878, 6.108, 20.442], [8.388, 9.151, 15.533], [3.319, 1.556, 22.492], [2.94, 9.526, 19.35], [9.166, 4.249, 19.374], [6.82, 0.186, 23.964], [1.594, 7.314, 18.163], [10.317, 6.804, 22.496], [4.119, 3.426, 16.176], [1.41, 1.595, 18.42], [10.171, 7.79, 18.574], [5.067, 7.919, 22.205], [5.367, 9.007, 19.3], [1.56, 0.292, 19.92], [7.211, 7.522, 16.161], [5.068, 9.392, 23.594], [8.579, 5.39, 22.01], [3.318, 0.187, 23.965], [8.565, 7.916, 22.208], [6.925, 8.262, 18.237], [6.808, 10.023, 16.96], [1.341, 4.129, 17.713], [6.814, 8.245, 24.022], [5.068, 2.67, 22.202], [6.819, 5.435, 23.964], [5.068, 4.142, 23.593], [2.927, 2.738, 17.612], [10.512, 9.561, 19.576], [10.321, 5.436, 23.969], [3.318, 5.437, 23.967], [3.319, 8.246, 24.02], [8.579, 0.139, 22.01], [1.57, 5.389, 22.01], [10.32, 0.184, 23.967], [3.575, 7.817, 18.521], [8.715, 0.692, 15.397], [8.568, 2.668, 22.207], [3.701, 6.618, 20.124], [10.265, 1.59, 20.348], [9.257, 3.318, 16.684], [1.567, 7.917, 22.209], [8.3, 6.668, 18.53], [5.175, 6.935, 15.855], [3.316, 6.807, 22.494], [6.816, 6.806, 22.496], [1.568, 9.392, 23.595], [8.834, 1.365, 18.178], [7.202, 9.649, 13.857], [4.467, 0.984, 17.794], [5.073, 0.143, 22.009], [10.32, 2.995, 24.016], [8.568, 9.391, 23.594], [6.816, 2.996, 24.018], [1.571, 2.667, 22.205], [1.57, 4.141, 23.594], [8.66, 0.24, 19.915], [3.32, 2.995, 24.019], [8.003, 8.948, 19.702], [5.106, 5.262, 19.666], [6.817, 1.558, 22.494], [10.041, 6.716, 20.348], [10.394, 1.97, 13.654], [8.571, 4.141, 23.594], [4.931, 0.334, 19.845], [6.776, 1.106, 20.259], [10.32, 2.922, 18.497], [10.319, 1.554, 22.493], [5.069, 5.392, 22.008], [1.876, 2.074, 15.895], [8.203, 5.366, 16.802], [3.975, 3.82, 18.968], [5.473, 6.736, 18.126], [5.112, 10.405, 16.545], [2.463, 2.881, 13.149], [10.094, 6.365, 16.863], [8.799, 0.752, 13.161], [0.756, 8.026, 13.864], [6.498, 4.305, 18.121], [5.129, 8.121, 14.295], [6.624, 2.293, 16.184], [1.506, 7.547, 15.319], [8.252, 1.855, 16.586], [3.318, 1.382, 20.411], [5.722, 3.762, 16.628], [5.948, 4.448, 12.306], [8.584, 5.706, 20.13], [9.162, 8.951, 17.291], [3.483, 6.302, 16.706], [9.927, 9.159, 14.078], [10.412, 6.571, 13.274], [1.26, 2.651, 14.43], [4.459, 8.77, 16.813]]}, "notes_on_the_results": {"known_limit": "Where our DFT code holds a lanthanide's 4f shell in the core, it uses pslibrary's PAW files with an added f projector. That projector was set by agreement with VASP, so a repeat in VASP isn't wholly independent. "}, "run_times": ["melt and quench of 2 cells with the learned potential PET-MAD, 64 runs (167 atoms): 2,056 to 4,812 s each on 4 vCPUs (AMD EPYC, Intel Xeon).", "r²SCAN relaxation in our DFT code, 127 runs (167 atoms): 103 to 2,742 s each on 16 vCPUs (AMD EPYC, Intel Xeon).", "HSE06 single point in our DFT code, 4 runs (167 atoms): 572 to 2,752 s each on 16 vCPUs (AMD EPYC, Intel Xeon)."]}